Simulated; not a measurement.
{"formula": "Tl2CdSnBr6", "space_group": "R3", "property": "spin–orbit splittings at the band edges", "method": {"name": "r²SCAN with spin–orbit coupling", "program": "dft", "known_error": "In our tests on 11 semiconductors with no atom heavier than tellurium, r²SCAN's split-off energies were typically 5% under the measured ones (in Carrier and Wei, arXiv:cond-mat/0403409), while its gaps are usually too narrow, and its spin splittings have had only one test against measurement (Sakano et al., arXiv:1205.3005)."}, "notes": ["The bands, and so the gap, were made self-consistent with spin–orbit coupling, with no atom moved.", "Coordinates of k are in the reciprocal axes of the conventional cell.", "The remaining notes are on the crystal's structure and ground state.", "Without spin–orbit coupling, the gap in r²SCAN+rVV10 of a halide of Tl or Pb is typically about 10% too narrow."], "structure": {"cell": {"a": 7.866, "c": 18.792}, "sites": [["Tl", "3a", 0, 0, 0], ["Tl", "3a", 0, 0, 0.4986], ["Cd", "3a", 0, 0, 0.7261], ["Sn", "3a", 0, 0, 0.2266], ["Br", "9b", 0.0045, 0.417, 0.4688], ["Br", "9b", 0.0899, 0.7352, 0.3044]], "relaxed_in": "r²SCAN+rVV10", "starting_structure": "a calculated one from the Alexandria database"}, "values": {"r²SCAN_gap_without_the_coupling_eV": 2.02, "r²SCAN_gap_with_the_coupling_eV": 1.99, "valence_top_at": "zone-boundary point k = (0, 0.5, 1)", "conduction_bottom_at": "zone-boundary point k = (0.5, 0, 0.5)", "valence_spin_splitting_meV": 0, "valence_spin_splitting_coefficient_α_eV_Å": 0.05, "conduction_spin_splitting_meV": 0, "conduction_spin_splitting_coefficient_α_eV_Å": 0.07}, "ground_state": {"method": "r²SCAN+rVV10", "program": "dft", "energy_above_hull_meV_per_atom": 58, "magnetic_order": "none"}, "notes_on_the_results": {"notes": ["Without the coupling, neither edge is a threefold level that lies clear of the other bands, so no split-off energy is given.", "Spins at the valence edge: the band's two branches lie within 1 meV of each other. Near the zone-boundary point k = (0, 0.5, 1) they part by 2αk, with a linear coefficient α of 0.05 eV Å roughly along [2 1 −1] and under 0.05 across it. The spins mix Rashba's pattern with a radial one. Their component along any one axis makes up at most 58% of their squared length, with each direction of k weighted by its splitting squared. The points that are equivalent to it, or nearly, have other axes, and over them all the share is 44%. Rashba's pattern makes up 60% of the spins' squared length, with the same weights.", "Spins at the conduction edge: the band's two branches lie within 1 meV of each other. Near the zone-boundary point k = (0.5, 0, 0.5) they part by 2αk, with a linear coefficient α of 0.07 eV Å roughly along [1 3 −1], under 0.05 roughly along [3 1 1], and next to nothing at right angles to both. The spins mix Rashba's pattern with a radial one. Their component along any one axis makes up at most 83% of their squared length, with each direction of k weighted by its splitting squared. The points that are equivalent to it, or nearly, have other axes, and over them all the share is 61%. Rashba's pattern makes up 47% of the spins' squared length, with the same weights."]}, "run_times": {"this_property": ["r²SCAN single point, 2 runs (10 atoms): 8 s (3×3×3 k-mesh) and 21 s (5×5×5 k-mesh) on 4 vCPUs (Intel Xeon).", "r²SCAN single point with band energies, 2 runs (10 atoms, 3×3×3 k-mesh): 26 s (bands at 45 k-points) and 28 s (bands at 48 k-points) on 4 vCPUs.", "r²SCAN+SOC single point with band energies (10 atoms, 3×3×3 k-mesh, with a search for the band edges over many further k-points): 14 s on 16 vCPUs (AMD EPYC).", "Together these used 9.3 vCPU-minutes."]}}